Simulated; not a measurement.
{"formula": "Rb2CuVBr6", "space_group": "P-3m1", "property": "plasma frequency and Fermi velocity", "method": {"name": "r²SCAN+U+rVV10 (U = 1 eV on V)", "program": "The DFT code and BoltzTraP2 26.3.1", "known_error": "In our tests on 28 metals, its plasma frequencies missed the measured ones by 13% in the median and were mostly too high, most of all in the magnets Fe and FeSn, at 1.7 and 2.6 times the measured."}, "notes": ["BoltzTraP2 interpolated the bands from 266 irreducible k-points. The sums over the Fermi surface are at 300 K, without spin–orbit coupling. The plasma frequency is Drude's, unscreened. All electrons are taken to have one mean free path λ, which isn't calculated. Correlations that make electrons heavier are left out.", "These figures depend on the U, and this method can leave a real Mott insulator metallic.", "These are the figures of the magnetic order that is given, and can change much with that order.", "The remaining notes are on the crystal's structure and ground state.", "r²SCAN binds monovalent Cu in halides too weakly against divalent Cu and the metal, by 0.3 to 0.5 eV for each Cu atom in our tests against measurement. So it makes the real CuCl, CuBr and CuI unstable, and halides with less Cu too stable.", "r²SCAN+U+rVV10 can choose the wrong magnetic order, or give one to a crystal that really has none."], "caution": "Some of these results are doubtful; see the notes after them.", "structure": {"cell": {"a": 7.356, "c": 6.083}, "sites": [["Rb", "2d", "1/3", "2/3", 0.2493], ["Cu", "1a", 0, 0, 0], ["V", "1b", 0, 0, 0.5], ["Br", "6i", 0.1653, 0.8347, 0.7404]], "relaxed_in": "r²SCAN+U+rVV10 (U = 1 eV on V)", "starting_structure": "a calculated one, made by putting other elements into a structure from the Materials Project or the Crystallography Open Database and relaxing it with the learned potential PET-OMat"}, "values": {"plasma_frequency_eV": 0.18, "rms_fermi_velocity_1e5_m_per_s": 0.75, "resistivity_times_mean_free_path_1e-16_ohm_m2": null, "lowest_plasma_frequency_eV": 0.15, "highest_plasma_frequency_eV": 0.19, "resistivity_times_mean_free_path_along_best_axis_1e-16_ohm_m2": null, "resistivity_times_mean_free_path_along_worst_axis_1e-16_ohm_m2": null, "spin_polarisation_of_current_percent": 99}, "ground_state": {"method": "r²SCAN+U+rVV10", "program": "dft", "energy_above_hull_meV_per_atom": 7, "magnetic_order": "ferromagnetic", "kind_of_order_is_decided_in_this_method": false}, "notes_on_the_results": {"notes": ["The plasma frequency is 0.19 eV in the ab plane and 0.15 along c, with a root mean square of 0.18.", "The resistivity times λ is 1200 × 10⁻¹⁶ Ω m² in the ab plane and 2100 along c, with a harmonic mean of 1400. A product of over 999 isn't given as a value, since it is only rough, and the k-mesh's noise can make it far too low.", "The mean plasma frequency is 0.18 eV for the majority spin and 0.01 eV for the minority spin, which add in squares. In these sums the two spins have 0.06 and 0.00 states per eV and atom. With one relaxation time, the current's spin polarisation is 99%, in favour of the majority spin.", "A plasma frequency under 0.2 eV may be mostly the k-mesh's noise.", "In this method it has few carriers, whose number rests on a slight overlap of the bands, so these figures are only rough.", "The remaining notes are on the crystal's structure and ground state.", "The magnetic order is undecided, since the lowest states are too close to rank with confidence.", "The V ions lie on a symmetry axis and, by a rough count from the net moment, may have their d level partly filled. Uniform strains that split it led to no clearly lower state, but no run started from a Jahn–Teller distortion that alternates from ion to ion. So r²SCAN+U+rVV10 could have missed a gap that needs such a distortion, or an order of the orbitals or charges.", "The crystal comes out as a metal with its U, which suits insulators: a U favours moments, and an order of charges or orbitals that would open a gap can be missed."]}, "run_times": {"this_property": ["r²SCAN+U+rVV10 single point with band energies, 5 runs (10 atoms, 384 k-points, spin-polarised): from 16 s (bands at 51 k-points) to 50 s (bands at 320 k-points) on 16 vCPUs, summing to 2.7 min.", "BoltzTraP2, band interpolation and Boltzmann transport, 3 runs (10 atoms, 5 bands): from 3 s (51 irreducible k-points) to 3 s (266 irreducible k-points) on 4 vCPUs (AMD EPYC), summing to 9 s.", "Together these used 44 vCPU-minutes."]}}